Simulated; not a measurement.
{"formula": "Cu3S2", "space_group": "P-42_1m", "property": "Bader charges", "method": {"name": "r²SCAN, with Bader's analysis of the density", "program": "our DFT code", "known_error": "In our tests on over 100 crystals, our DFT code's and VASP's mean charges of an element differed by 0.01 e in the median, and by about 0.3 e at most, in perchlorates, where our DFT code's match a calculation with all the electrons."}, "notes": ["A Bader charge is not an oxidation state: in a salt it's usually smaller, and in an alloy it also counts how the atoms share the space.", "Our own script averages the atoms' charges, and gives any maximum of the density on a bond between two like atoms of a non-metal or metalloid to those atoms.", "Electrons between the atoms, as in an electride, count as an atom's unless the density has a maximum there."], "caution": "The crystal's structure or ground state is in some doubt; see the notes after the results.", "structure": {"cell": {"a": 6.163, "c": 4.029}, "sites": [["Cu", "2a", 0, 0, 0], ["Cu", "4e", 0.1466, 0.6466, 0.2631], ["S", "4e", 0.276, 0.776, 0.7527]], "relaxed_in": "r²SCAN", "starting_structure": "a calculated one from the Alexandria database"}, "values": {"mean_charges_e": {"Cu": 0.54, "S": -0.8}, "mean_basin_volumes_Å3": {"Cu": 12.1, "S": 20.2}}, "ground_state": {"method": "r²SCAN", "program": "our DFT code", "energy_above_hull_meV_per_atom": 0, "magnetic_order": "ferromagnetic", "kind_of_order_is_decided_in_this_method": false}, "notes_on_the_results": {"notes": ["The remaining notes are on the crystal's structure and ground state.", "The magnetic order is undecided, since a rougher run with opposed spins, which are slight within the atomic spheres, ended near or below parallel spins and wasn't followed up. DFT often gives a metal weak moments that the real one lacks, so this one's may not be real."]}, "run_times": {"this_property": ["Our DFT code, r²SCAN single point with Bader charges (10 atoms, 588 k-points, spin-polarised): 54 s on 16 vCPUs (AMD EPYC)."]}}